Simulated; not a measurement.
{"formula": "Na4MnCl6F", "space_group": "I-4m2", "property": "effective masses", "method": {"name": "r²SCAN+U+rVV10 without spin–orbit coupling or phonons, as the bare bands' conductivity masses, averaged over each edge's carriers at 300 K", "program": "The DFT code and BoltzTraP2 26.3.1"}, "notes": ["A carrier's mass is the harmonic mean over directions.", "The distance to the next band is the least at one k-point, among the states within 0.1 eV of the edge.", "The masses are averaged over magnetic domains.", "The moments are held in their order, which a real crystal may have lost at 300 K. Another order, even of nearly the same energy, can halve or double a heavy mass.", "Values are capped at 50 mₑ. A heavier mass is only rough, and the interpolation's noise can make it far too light.", "These masses can depend strongly on the U, and with the same U two codes differed by a quarter in one of our tests. Real carriers in such a crystal may hop as small polarons, which are left out.", "The remaining notes are on the crystal's structure and ground state.", "In our tests on five chlorides and bromides, the gap in r²SCAN with a U was up to 1.5 eV too narrow. We have tested no fluoride, whose gap may be several eV too narrow.", "r²SCAN+U+rVV10 can choose the wrong magnetic order, or give one to a crystal that really has none.", "With a U, an order of the d orbitals can distort a crystal far more than it really does."], "caution": "Some of these results are doubtful; see the notes after them.", "values": {"electron_mass_mₑ": 3.2, "electron_masses_by_direction_mₑ": {"in the ab plane": 5.6, "along c": 1.7}, "electron_density_of_states_mass_mₑ": 3.0, "effective_density_of_conduction_states_at_300_K_per_cm3": 1.3e+20, "distance_to_the_next_conduction_band_of_its_spin_eV": 2.82, "hole_mass_mₑ": 39, "hole_masses_by_direction_mₑ": {"in the ab plane": 28, "along c": "over 50"}, "hole_density_of_states_mass_mₑ": 13, "effective_density_of_valence_states_at_300_K_per_cm3": 1.1e+21, "distance_to_the_next_valence_band_of_its_spin_eV": 0.49}, "structure": {"cell": {"a": 8.695, "c": 7.705}, "sites": [["Na", "8i", 0.2964, 0, 0.5935], ["Mn", "2a", 0, 0, 0], ["Cl", "4e", 0, 0, 0.297], ["Cl", "8g", 0.2007, 0.2007, 0], ["F", "2c", 0, 0.5, 0.25]], "relaxed_in": "r²SCAN+U+rVV10 (U = 1.7 eV on Mn)", "starting_structure": "a calculated one, made by putting other elements into a structure from the Materials Project or the Crystallography Open Database and relaxing it with the learned potential PET-OMat"}, "ground_state": {"method": "r²SCAN+U+rVV10", "program": "dft", "energy_above_hull_meV_per_atom": 128, "magnetic_order": "antiferromagnetic"}, "notes_on_the_results": {"notes": ["Holes: 28.5 mₑ in the ab plane and 130 along c, with a harmonic mean of 38.6. Their density-of-states mass, with all bands and valleys, is 12.7 mₑ. At the edge's own wavevector, the next band of its spin lies 0.61 eV lower. Among the states within 0.1 eV of the edge, that vertical distance falls to about 0.49 eV.", "The gap of these bands, 0.57 eV, is well under HSE06's, 1.60, but HSE06 can overstate the gaps of such compounds, so either may be the nearer.", "The real crystal may be a metal, without these band edges.", "The magnetic cell is twice as large as the crystal's primitive cell. That folds the bands, so the next band can be the same one, brought from another wavevector.", "The remaining notes are on the crystal's structure and ground state.", "The crystal's relaxation began in space group F-43m with 12 atoms in the primitive cell, and didn't keep that symmetry."], "on_the_method": {"known_error": "We have no test on magnets or on bands as narrow as its electrons' and holes', whose masses depend strongly on the functional and the U, and whose real carriers often hop as small polarons."}}, "run_times": {"this_property": ["r²SCAN+U+rVV10 single point with band energies, 5 runs (24 atoms, 180 k-points, spin-polarised): from 1.8 min (bands at 93 k-points) to 6.3 min (bands at 208 k-points) on 16 vCPUs, summing to 18 min.", "BoltzTraP2, band interpolation and Boltzmann transport (24 atoms, 4 bands, 294 irreducible k-points): 3 s on 4 vCPUs (Intel Xeon).", "Together these used 4.8 vCPU-hours."]}}